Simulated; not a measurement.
{"formula": "La2Y2O", "space_group": "P4/mmm", "property": "plasma frequency and Fermi velocity", "method": {"name": "r²SCAN+rVV10", "program": "The DFT code and BoltzTraP2 26.3.1", "known_error": "In our tests on 28 metals, its plasma frequencies missed the measured ones by 13% in the median and were mostly too high, most of all in the magnets Fe and FeSn, at 1.7 and 2.6 times the measured."}, "notes": ["BoltzTraP2 interpolated the bands from 371 irreducible k-points. The sums over the Fermi surface are at 300 K, without spin–orbit coupling. The plasma frequency is Drude's, unscreened. All electrons are taken to have one mean free path λ, which isn't calculated. Correlations that make electrons heavier are left out."], "values": {"plasma_frequency_eV": 3.84, "rms_fermi_velocity_1e5_m_per_s": 4.6, "resistivity_times_mean_free_path_1e-16_ohm_m2": 15.8, "lowest_plasma_frequency_eV": 3.84, "highest_plasma_frequency_eV": 3.84, "resistivity_times_mean_free_path_along_best_axis_1e-16_ohm_m2": 15.4, "resistivity_times_mean_free_path_along_worst_axis_1e-16_ohm_m2": 16.8}, "structure": {"cell": {"a": 5.36, "c": 4.613}, "sites": [["La", "2e", 0, 0.5, 0.5], ["Y", "1a", 0, 0, 0], ["Y", "1c", 0.5, 0.5, 0], ["O", "1b", 0, 0, 0.5]], "relaxed_in": "r²SCAN+rVV10", "starting_structure": "a calculated one from the Alexandria database"}, "ground_state": {"method": "r²SCAN+rVV10", "program": "dft", "energy_above_hull_meV_per_atom": 49, "magnetic_order": "none"}, "notes_on_the_results": {"notes": ["The plasma frequency is 3.84 eV in the ab plane and 3.84 along c, with a root mean square of 3.84.", "The resistivity times λ is 15.4 × 10⁻¹⁶ Ω m² in the ab plane and 16.8 along c, with a harmonic mean of 15.8."]}, "run_times": {"this_property": ["r²SCAN+rVV10 single point with band energies, 2 runs (5 atoms, 320 k-points): 10 s (bands at 64 k-points) and 11 s (bands at 156 k-points) on 4 vCPUs (AMD EPYC).", "r²SCAN+rVV10 single point with band energies, 3 runs (5 atoms, 320 k-points): from 5 s (bands at 371 k-points) to 10 s (bands at 320 k-points) on 16 vCPUs, summing to 24 s.", "BoltzTraP2, band interpolation and Boltzmann transport, 3 runs (5 atoms, 5 bands): from 4 s (64 irreducible k-points) to 4 s (371 irreducible k-points) on 4 vCPUs (AMD EPYC), summing to 12 s.", "Together these used 8.6 vCPU-minutes."]}}